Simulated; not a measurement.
{"material": "amorphous P₁₄Se₈₆", "nominal_atomic_percent": {"P": 14.0, "Se": 86.0}, "how_its_cells_were_made": "A learned potential (a NEP) cooled 6 melts of about 100 atoms (starting temperature 1200 K) at 0.7 K/ps, under 0.3 GPa, and another, PET-MAD, annealed them. VASP, in r²SCAN+rVV10 without spin, then relaxed each glass's atoms and volume at 0 K. The melts were cooled under a load, which was chosen to bring six trial glasses near their measured densities. So fast a quench leaves more disorder than a real glass has, and the composition may really crystallise or unmix.", "cell": "Number 3 of 6. One cell's values scatter about the glass's.", "atoms_in_the_cell": {"P": 14, "Se": 86}, "structure": {"method": "A learned potential's quench, last relaxed in r²SCAN+rVV10 by our DFT code.", "cubic_cell_side_angstrom": 14.341, "positions_angstrom": {"P": [[11.25, 0.25, 11.17], [13.75, 9.44, 8.61], [7.11, 10.56, 4.57], [12.67, 5.11, 3.92], [2.13, 9.74, 2.84], [0.06, 0.57, 9.55], [2.28, 11.2, 13.61], [8.42, 14.31, 9.03], [6.7, 8.32, 13.1], [11.53, 2.66, 0.61], [7.83, 8.95, 1.57], [1.05, 13.72, 0.65], [3.95, 9.16, 11.23], [6.59, 1.19, 0.69]], "Se": [[2.28, 4.36, 11.89], [4.15, 5.56, 10.97], [0.03, 10.74, 2.22], [5.53, 4.04, 9.87], [12.15, 4.11, 9.95], [11.52, 9.32, 8.08], [8.44, 6.8, 13.21], [2.88, 1.88, 3.7], [3.91, 11.34, 5.08], [11.47, 7.75, 1.86], [0.5, 4.58, 4.33], [5.0, 7.89, 14.26], [4.98, 7.12, 4.71], [11.52, 3.37, 4.44], [8.85, 5.3, 8.22], [10.18, 1.35, 9.46], [13.6, 11.69, 4.21], [5.99, 9.79, 2.74], [8.44, 5.92, 4.92], [6.23, 8.83, 10.93], [8.42, 3.95, 6.39], [2.09, 9.73, 5.12], [11.09, 11.32, 12.09], [8.09, 8.99, 7.57], [10.95, 13.68, 6.59], [5.27, 0.56, 11.98], [0.67, 2.81, 1.16], [8.44, 5.6, 11.22], [9.48, 10.32, 2.35], [12.32, 5.05, 12.12], [9.87, 13.5, 3.14], [3.99, 11.28, 12.13], [2.02, 13.91, 10.13], [13.21, 1.46, 11.31], [5.11, 3.65, 6.24], [1.92, 5.64, 13.79], [12.72, 8.58, 3.66], [3.63, 9.64, 9.01], [3.16, 12.64, 0.75], [1.27, 1.3, 13.81], [7.01, 12.64, 4.84], [9.19, 9.6, 4.6], [11.28, 0.47, 14.33], [7.23, 3.57, 11.42], [0.8, 14.27, 6.31], [0.53, 6.99, 11.03], [0.45, 12.47, 13.16], [9.33, 12.55, 7.81], [12.76, 5.79, 1.71], [7.8, 10.13, 13.97], [13.56, 1.59, 5.43], [7.13, 13.58, 0.17], [14.32, 9.27, 10.82], [11.21, 5.63, 8.41], [0.1, 11.27, 7.85], [3.81, 1.22, 10.3], [7.92, 3.01, 0.27], [11.98, 6.87, 5.16], [9.43, 10.29, 10.81], [10.6, 3.74, 13.14], [3.05, 2.47, 5.97], [0.91, 13.44, 4.17], [7.16, 1.28, 7.89], [12.17, 12.62, 10.45], [1.94, 7.53, 2.36], [4.73, 5.84, 6.83], [3.59, 12.63, 7.03], [11.93, 13.85, 2.05], [0.05, 7.43, 7.66], [6.35, 1.68, 2.9], [7.62, 5.18, 2.97], [4.93, 11.65, 8.66], [1.85, 6.84, 9.06], [10.51, 8.36, 9.98], [1.54, 6.64, 4.57], [9.78, 0.6, 4.98], [7.61, 13.23, 10.71], [13.38, 3.02, 7.37], [2.54, 4.23, 1.23], [6.21, 9.46, 6.43], [4.72, 1.92, 14.03], [5.15, 5.49, 3.16], [0.94, 2.46, 8.62], [1.59, 9.23, 14.05], [4.59, 0.26, 3.51], [9.66, 2.98, 1.92]]}}, "density": {"method": "The volume that VASP's r²SCAN+rVV10 gave after the learned potential's quench.", "known_error": "It was about 4% under the measured density in 32 chalcogenide glasses and films.", "g_per_cm3": 4.07}, "thermal_conductivity": {"method": "Calculated by the harmonic theory of Allen and Feldman, in r²SCAN+rVV10 without spin, by our plane-wave PAW DFT code. That relaxed the cell's atoms again at its volume, to 0.003 eV/Å, and found its force constants by perturbation theory, at 300 eV and Γ. They were interpolated to 4×4×4 wavevectors. The long-ranged forces of the Born charges are left out in this cell, where the filled and empty levels at that k-point, which may be a defect's, lie within 0.5 eV, and the levels there are smeared by 0.05 eV. A mode's diffusivity sums its couplings to the others by the heat flux, and we gave that sum's delta function a Gaussian's standard deviation of 0.38 meV, which is four spacings of the lower half of the modes. The modes have Bose–Einstein statistics, and the structure is frozen at every temperature. Anharmonicity, the long free paths of sound waves, any electrons' heat and a film's interfaces are left out.", "known_error": "It usually reads low, and it failed its check on changes. For about 35 chalcogenide glasses and films at room temperature, it gave a median of about 0.75 of the measured value, and 0.6 to 1.15 for eight in ten. Most bulk selenides read about 0.7, as did Ge₂Sb₂Te₅, the best-measured film, while one laboratory's films and two Te-rich glasses mostly read high. It followed the changes among bulk Ge–Ga–Se glasses, but among like tellurides it did worse than assuming none. Other temperatures are unchecked, and many such glasses soften or crystallise below 600 K.", "at_300_k_w_per_m_k": 0.137, "along_x_y_and_z_at_300_k_w_per_m_k": [0.127, 0.132, 0.153], "by_temperature_w_per_m_k": {"100 K": 0.128, "150 K": 0.133, "200 K": 0.136, "250 K": 0.137, "300 K": 0.137, "400 K": 0.138, "500 K": 0.138, "600 K": 0.138}}, "run_times": ["r²SCAN+rVV10 relaxation, perturbation theory and Allen–Feldman sums in our DFT code (100 atoms): 965 s on 16 vCPUs (AMD EPYC)."]}